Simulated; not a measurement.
{"formula": "TiNb2Zn", "space_group": "P4/mmm", "property": "Bader charges", "method": {"name": "r²SCAN, with Bader's analysis of the density", "program": "our DFT code", "known_error": "In our tests on over 100 crystals, our DFT code's and VASP's mean charges of an element differed by 0.01 e in the median, and by about 0.3 e at most, in perchlorates, where our DFT code's match a calculation with all the electrons."}, "notes": ["A Bader charge is not an oxidation state: in a salt it's usually smaller, and in an alloy it also counts how the atoms share the space.", "Our own script averages the atoms' charges, and gives any maximum of the density on a bond between two like atoms of a non-metal or metalloid to those atoms.", "Electrons between the atoms, as in an electride, count as an atom's unless the density has a maximum there."], "structure": {"cell": {"a": 3.906, "c": 4.36}, "sites": [["Ti", "1a", 0, 0, 0], ["Nb", "2e", 0, 0.5, 0.5], ["Zn", "1c", 0.5, 0.5, 0]], "relaxed_in": "r²SCAN", "starting_structure": "a calculated one from the Alexandria database"}, "values": {"mean_charges_e": {"Ti": 1.06, "Nb": -0.05, "Zn": -0.97}, "mean_basin_volumes_Å3": {"Ti": 11.6, "Nb": 18.6, "Zn": 17.7}}, "ground_state": {"method": "r²SCAN", "program": "our DFT code", "energy_above_hull_meV_per_atom": 62, "magnetic_order": "none"}, "run_times": {"this_property": ["Our DFT code, r²SCAN single point with Bader charges (4 atoms, 3,136 k-points): 24 s on 4 vCPUs (AMD EPYC)."]}}